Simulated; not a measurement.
{"formula": "SrB2Se6", "space_group": "Cmce", "property": "spin–orbit splittings at the band edges", "method": {"name": "r²SCAN with spin–orbit coupling", "program": "dft", "known_error": "In our tests on 11 semiconductors with no atom heavier than tellurium, r²SCAN's split-off energies were typically 5% under the measured ones (in Carrier and Wei, arXiv:cond-mat/0403409), while its gaps are usually too narrow, and its spin splittings have had only one test against measurement (Sakano et al., arXiv:1205.3005)."}, "notes": ["The bands, and so the gap, were made self-consistent with spin–orbit coupling, with no atom moved.", "The crystal has an inversion, which with time reversal keeps every level twofold, so no band's spins are split.", "Coordinates of k are in the reciprocal axes of the conventional cell.", "The remaining notes are on the crystal's structure and ground state.", "The gap in r²SCAN+rVV10 is typically 20 to 30% too narrow, by our tests."], "caution": "The crystal's structure or ground state is in some doubt; see the notes after the results.", "structure": {"cell": {"a": 12.615, "b": 6.89, "c": 10.098}, "sites": [["Sr", "4a", 0, 0, 0], ["B", "8d", 0.3933, 0, 0], ["Se", "8f", 0, 0.0897, 0.3537], ["Se", "16g", 0.1915, 0.2122, 0.5893]], "relaxed_in": "r²SCAN+rVV10", "starting_structure": "a guess, made by putting other elements into another crystal's structure, and relaxing or resizing it with learned potentials"}, "values": {"r²SCAN_gap_without_the_coupling_eV": 1.72, "r²SCAN_gap_with_the_coupling_eV": 1.71, "valence_top_at": "zone-boundary point k = (1, 0, 0)", "conduction_bottom_at": "Γ", "valence_spin_splitting_meV": 0, "valence_spin_splitting_coefficient_α_eV_Å": 0, "conduction_spin_splitting_meV": 0, "conduction_spin_splitting_coefficient_α_eV_Å": 0}, "ground_state": {"method": "r²SCAN+rVV10", "program": "dft", "energy_above_hull_meV_per_atom": 21, "magnetic_order": "none"}, "notes_on_the_results": {"notes": ["Without the coupling, neither edge is a threefold level that lies clear of the other bands, so no split-off energy is given.", "The remaining notes are on the crystal's structure and ground state.", "The crystal's strongest bonds, judged by their lengths, formed layers before its relaxation, and now form a three-dimensional network."]}, "run_times": {"this_property": ["r²SCAN single point, 2 runs (18 atoms): 13 s (24 k-points) and 29 s (108 k-points) on 4 vCPUs (AMD EPYC).", "r²SCAN single point with band energies (18 atoms, 24 k-points, bands at 44 k-points): 13 s on 16 vCPUs (AMD EPYC).", "r²SCAN single point with band energies (18 atoms, 24 k-points, bands at 8 k-points): 17 s on 4 vCPUs (AMD EPYC).", "r²SCAN+SOC single point with band energies (18 atoms, 24 k-points, with a search for the band edges over many further k-points): 26 s on 16 vCPUs (AMD EPYC).", "Together these used 14 vCPU-minutes."]}}